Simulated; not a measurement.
{"formula": "Sr2Au2In", "space_group": "P4/mbm", "property": "relaxed structure and formation energy", "method": {"name": "r²SCAN", "program": "dft", "known_error": "On alloys and other crystals with few anions or none in our tests, it missed measured formation enthalpies by 0.05 eV per atom and volumes by 1.5% on average. Its competing phases and elements may have used any of our builds. Put on one zero, their energies agreed within 0.13 meV per atom in nine of ten, but about one magnetic run in fifty ended in another state."}, "notes": ["A learned potential took the relaxation's first steps, and DFT finished it. No distortion of lower symmetry was looked for, except any that an order of spins or orbitals brings, so the crystal may be unstable against one.", "The values with spin–orbit coupling rest on a further run, with no atom moved. All the others leave it out.", "The hull is built from a list of measured and predicted phases of these elements, in the same method. Most of those were relaxed by a learned potential and then loosely by DFT, which in a few left the potential's cell as it was.", "In our tests the cohesive energies of 22 transition metals missed by 0.4 eV per atom on average, and a compound carries its elements' errors in proportion.", "The states at the Fermi level are averaged over about 0.1 eV.", "The formation energy is relative to fcc Sr (ferromagnetic in r²SCAN, unlike the real metal; the moments lower that metal by about 8 meV per Sr atom), fcc Au and tetragonal In.", "Our list of phases has no other structure of this formula, so none was compared."], "caution": "Some of these results are doubtful; see the notes after them.", "values": {"formation_energy_eV_per_atom": -0.733, "energy_above_hull_meV_per_atom": 42, "cohesive_energy_eV_per_atom": 3.3, "band_gap_eV": 0.0, "states_at_fermi_level_per_eV_per_atom": 0.6, "unenhanced_sommerfeld_coefficient_mJ_per_K2_per_mol_of_atoms": 1.41, "density_g_per_cm3": 8.16, "volume_Å3_per_atom": 27.83, "magnetic_order": "none", "formation_energy_with_spin_orbit_eV_per_atom": -0.731, "band_gap_with_spin_orbit_eV": 0.0, "states_at_fermi_level_with_spin_orbit_per_eV_per_atom": 0.54, "dimensions_of_bonding": 3, "is_polar": false, "nearest_neighbours_Å": {"Au–Au": 2.88, "Sr–Au": 3.11, "Au–In": 3.23}, "neighbours": {"Sr": "6 Au (2 at 3.11 and 4 at 3.25 Å) and 4 In at 3.66 Å", "Au": "1 Au at 2.88 Å, 6 Sr (2 at 3.11 and 4 at 3.25 Å) and 2 In at 3.23 Å", "In": "4 Au at 3.23 Å and 8 Sr at 3.66 Å"}, "lowest_mixture_of_other_formulas": [{"formula": "SrAuIn", "space_group": "Pnma", "share_of_atoms": 0.6, "formation_energy_eV_per_atom": -0.745, "structure_is_from": "the Materials Project"}, {"formula": "SrAu", "space_group": "P2_1/m", "share_of_atoms": 0.4, "formation_energy_eV_per_atom": -0.822, "structure_is_from": "the Materials Project"}], "energy_above_that_mixture_meV_per_atom": 42}, "structure": {"cell": {"a": 8.167, "c": 4.172}, "sites": [["Sr", "4g", 0.1761, 0.6761, 0], ["Au", "4h", 0.3754, 0.8754, 0.5], ["In", "2b", 0, 0, 0.5]], "relaxed_in": "r²SCAN", "before_relaxation": {"source": "a calculated one from the Alexandria database", "space_group": "P4/mbm", "cell": {"a": 8.229, "c": 4.222}, "sites": [["Sr", "4g", 0.1748, 0.6748, 0], ["Au", "4h", 0.3737, 0.8737, 0.5], ["In", "2b", 0, 0, 0.5]]}}, "notes_on_the_results": {"notes": ["In a separate calculation of its elastic constants at 0 K, a strain lowered the structure's energy, so it came out mechanically unstable. These values are for it undistorted.", "The relaxed crystal is itself among the listed phases, one from Alexandria.", "No lower state came from starting with parallel spins."]}, "run_times": {"relaxation_and_ground_state": ["The learned potential PET-MAD, first guess at the structure, which DFT may not use (10 atoms): 12 s on 4 vCPUs (AMD EPYC).", "r²SCAN single point, 5 runs (10 atoms): from 8 s (108 k-points, light settings) to 19 s (288 k-points) on 4 vCPUs (AMD EPYC), summing to 77 s.", "r²SCAN relaxation (10 atoms, 160 k-points, 5 steps): 13 s on 16 vCPUs (AMD EPYC).", "r²SCAN single point with band energies (10 atoms, 160 k-points, bands at 103 k-points): 13 s on 16 vCPUs (AMD EPYC).", "r²SCAN single point with density of states (10 atoms, 64 k-points, 512-point k-mesh for the density of states): 27 s on 4 vCPUs (AMD EPYC).", "r²SCAN+SOC single point with density of states (10 atoms, 64 k-points, 512-point k-mesh for the density of states): 26 s on 16 vCPUs (AMD EPYC).", "Together these used 22 vCPU-minutes."]}}